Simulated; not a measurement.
{"material": "amorphous SiO₂/largely crystalline HfO₂ with an oxide layer of 75% Rb and 25% Ti", "family": "dipole layers between amorphous silica and largely crystalline hafnia", "design": {"dopant": "Ti", "codopant": "Rb", "share": 75}, "added_cations_1e14_per_cm2": {"Rb": 5.44, "Ti": 1.81}, "method": "Learned potentials made this structure. NEP89 quenched the two films, and PET-MAD relaxed them, and then, with every mass set to 25 u, melted the middle of the stack at 5000 K, held it at 3200 K for 4.5 ps, cooled it to 1400 K in 9 ps and then to 100 K, and relaxed it. r²SCAN at 500 eV (PAW, Γ point, dipole correction) then relaxed it for up to 12 steps, towards 0.12 eV/Å. Atoms tagged 0 stayed where the potentials put them, and those tagged 2 moved as one body. The undoped stacks' and crystalline oxides' values were calculated beforehand in the DFT code, with the same PAW files. A threshold shift is the vacuum step of a blank, which is the same stack with a layer of HfO₂, less this stack's.", "check_against_measurements": "This method missed its check: for six elements, differences between mean shifts were 0.32 V off, where 0.25 was allowed and predicting no change gives 0.44. That supports a large change's direction, and not its size. The other quantities are unchecked. No measured shift was compared for Rb. Measured with Ti alone, in other stacks: about +0.25 V for 1 nm of its oxide (Maeng et al., Applied Physics Letters 96, 082905, 2010).", "limits": "There is no silicon channel, gate metal or fixed charge, and the layer was put at the interface by hand. The potentials have no explicit long-range electrostatics. PET-MAD's energies favour large dipoles more than r²SCAN's do, so it probably exaggerates differences between layers. The slab's free faces can set its gap. The melt's height is fixed by an assumed volume for each oxide, which the added thickness mostly repeats.", "note": "This is one small glass. Its step scatters from glass to glass by 0.6 to 1.2 V, depending on the layer, so only the mean of many is a prediction. A state's shares are as the DFT code divides it among the atoms, and another division would give other shares.", "zero_of_the_shifts": "The blank only adds HfO₂ to HfO₂, which should shift nothing, yet its vacuum step lies 0.26 ± 0.05 V from that of the stack with no layer, for an unknown cause. So the zero of these shifts is unsure by about that much, and those from the blank were mostly more negative than the measured ones.", "threshold_shift_of_all_cells_V": {"mean": -1.564, "standard_error": 0.106, "cells": 126, "mean_from_the_stack_with_no_layer": -1.302}, "r2SCAN": {"vacuum_step_hafnia_less_silica_eV": -0.646, "slab_gap_eV": 3.065, "highest_filled_state_shares": {"O": 0.91, "Si": 0.05, "Hf": 0.0, "Rb": 0.03, "Ti": 0.0}, "lowest_empty_state_shares": {"O": 0.22, "Si": 0.0, "Hf": 0.07, "Rb": 0.0, "Ti": 0.7}, "threshold_shift_V": 0.192, "largest_force_left_eV_per_angstrom": 0.404, "dopants": {"Rb": {"effective_coordination_number": 6.24, "oxygen_bond_angstrom": 2.899, "share_of_its_oxygens_on_Si": 0.62, "share_of_its_oxygens_on_Hf": 0.5}, "Ti": {"effective_coordination_number": 3.98, "oxygen_bond_angstrom": 1.854, "share_of_its_oxygens_on_Si": 0.33, "share_of_its_oxygens_on_Hf": 0.56}}, "Si_O_Si_bridges": 42, "oxygens_on_one_Si": 12, "O_O_bonds": 0}, "structure_from_the_learned_potentials": {"cell_angstrom": [10.5, 10.5, 30.0], "elements": "O O Si Si Si O O O Si O O Si O O Si O Si O Si Si O O O O O Si O Si O O O O Si O Si Si O O Si O O O O Si O O O O O O Si O O Si O O O O O O Si O Si O Si Si O O O Si Si O O O O O O O Hf O O Hf O Hf O Hf Hf O Hf O Hf Hf O O Hf O O O Hf O O O O O O Hf O O Hf O O Hf O O Hf O Hf O Hf O Hf Hf Hf O Hf O Hf O O O Hf O O O O O O O O O Hf O O Hf O O Rb Rb O O Ti Rb Ti O Rb Rb Rb O O", "tags": "111000111001100110111010000111100000001000100111101011110011111010111000221111211121221112211211222122211221112111112111122122111212121122111112111111111111111", "positions_angstrom": [[4.057, 9.108, 10.662], [9.62, 0.807, 10.846], [1.04, 6.374, 11.276], [5.177, 0.056, 7.155], [10.236, 8.836, 7.541], [8.065, 0.122, 8.854], [3.492, 3.517, 12.72], [1.781, 10.242, 10.709], [7.098, 4.845, 16.381], [1.141, 4.42, 7.935], [4.697, 5.555, 5.975], [1.902, 3.386, 12.253], [0.441, 4.06, 15.722], [2.021, 5.082, 5.57], [1.091, 3.98, 6.368], [2.082, 7.559, 11.583], [6.321, 9.946, 12.756], [6.965, 6.523, 7.118], [9.128, 10.102, 10.002], [4.886, 5.058, 9.79], [1.003, 6.216, 9.67], [5.476, 10.496, 8.718], [8.239, 6.694, 9.549], [4.266, 1.364, 6.756], [8.49, 2.088, 7.126], [3.159, 6.142, 6.1], [2.283, 10.496, 5.785], [4.923, 10.423, 10.224], [1.378, 4.93, 11.98], [1.753, 2.445, 10.893], [5.321, 6.503, 10.473], [9.384, 10.019, 6.745], [2.674, 8.983, 6.298], [4.204, 9.258, 6.876], [2.622, 1.268, 6.768], [8.585, 3.684, 6.782], [8.774, 4.814, 7.962], [2.877, 6.382, 7.688], [2.316, 1.125, 10.021], [6.706, 0.15, 6.549], [2.934, 7.616, 5.417], [1.292, 8.655, 7.13], [9.123, 2.186, 14.668], [8.154, 0.487, 7.276], [1.854, 2.555, 6.19], [8.493, 8.883, 10.988], [3.269, 4.88, 9.687], [6.5, 3.476, 15.772], [5.39, 3.95, 10.87], [9.471, 7.399, 7.348], [5.066, 3.965, 12.487], [7.084, 4.106, 6.191], [7.523, 6.573, 11.978], [0.164, 2.639, 15.001], [6.205, 10.484, 11.208], [5.839, 8.301, 12.706], [10.009, 3.853, 5.936], [5.543, 4.683, 8.338], [2.74, 9.512, 13.1], [10.022, 6.809, 11.668], [8.618, 7.282, 10.993], [6.162, 3.023, 13.178], [2.677, 9.129, 11.583], [2.164, 1.002, 8.328], [5.905, 6.808, 11.995], [2.068, 5.464, 8.751], [1.052, 2.722, 13.513], [3.918, 1.206, 10.338], [5.22, 5.601, 12.899], [8.352, 6.4, 7.981], [6.032, 5.204, 6.865], [10.206, 9.215, 9.122], [9.31, 3.351, 22.939], [1.805, 10.212, 22.32], [3.745, 1.631, 17.538], [7.017, 4.46, 17.973], [4.65, 1.626, 21.078], [7.202, 6.924, 19.15], [3.247, 8.612, 22.768], [2.154, 6.932, 18.662], [7.446, 4.54, 20.947], [8.502, 1.472, 19.246], [9.889, 8.695, 24.583], [5.611, 3.546, 21.413], [1.835, 1.617, 24.245], [3.016, 1.575, 22.582], [6.989, 1.657, 14.486], [4.896, 5.721, 21.648], [8.427, 5.146, 19.337], [4.064, 3.394, 22.735], [8.622, 1.432, 22.734], [0.564, 0.044, 20.666], [7.758, 0.154, 20.557], [6.746, 4.768, 23.479], [5.905, 0.175, 21.573], [10.13, 6.061, 18.488], [9.701, 7.045, 22.698], [7.148, 7.758, 24.51], [5.872, 6.632, 23.558], [0.233, 8.598, 20.27], [9.816, 10.186, 22.444], [1.44, 3.567, 22.445], [1.916, 8.663, 24.399], [6.842, 2.121, 22.118], [4.681, 6.701, 18.924], [0.562, 6.938, 24.158], [1.659, 6.827, 22.46], [3.128, 8.14, 20.828], [5.766, 7.301, 20.6], [2.23, 5.057, 20.646], [1.828, 5.042, 24.468], [5.277, 2.906, 17.587], [2.218, 10.15, 18.742], [8.25, 0.324, 17.681], [1.794, 1.552, 17.907], [6.445, 1.712, 18.797], [8.655, 5.255, 22.7], [3.97, 4.406, 17.102], [0.654, 3.375, 20.449], [1.891, 1.695, 20.766], [0.911, 6.766, 20.334], [2.959, 5.188, 22.759], [0.447, 3.4, 24.139], [6.156, 6.177, 16.143], [8.318, 8.555, 23.105], [9.831, 1.435, 24.427], [3.414, 8.6, 18.896], [10.024, 5.224, 20.914], [0.032, 0.894, 18.854], [7.315, 10.348, 23.103], [3.34, 5.052, 18.817], [9.852, 5.226, 24.48], [9.372, 3.371, 19.103], [5.332, 8.403, 22.321], [7.359, 7.03, 21.974], [5.414, 9.309, 19.77], [3.877, 6.778, 23.82], [4.243, 0.036, 23.006], [8.582, 5.361, 16.042], [9.822, 1.759, 21.061], [6.336, 10.365, 17.718], [6.019, 1.065, 16.177], [4.788, 3.832, 19.516], [0.623, 10.285, 24.033], [4.731, 8.738, 17.296], [0.943, 1.578, 16.035], [8.175, 2.968, 10.556], [3.296, 1.133, 14.665], [1.709, 3.454, 18.674], [7.228, 8.597, 17.07], [6.076, 7.351, 17.553], [8.342, 7.708, 14.561], [10.352, 5.565, 16.604], [0.427, 6.918, 15.772], [3.216, 7.148, 14.704], [10.087, 8.907, 17.537], [10.485, 10.426, 13.143], [5.463, 0.443, 13.665], [7.741, 10.326, 13.493]]}, "structure_after_r2SCAN": {"cell_angstrom": [10.5, 10.5, 30.0], "elements": "O O Si Si Si O O O Si O O Si O O Si O Si O Si Si O O O O O Si O Si O O O O Si O Si Si O O Si O O O O Si O O O O O O Si O O Si O O O O O O Si O Si O Si Si O O O Si Si O O O O O O O Hf O O Hf O Hf O Hf Hf O Hf O Hf Hf O O Hf O O O Hf O O O O O O Hf O O Hf O O Hf O O Hf O Hf O Hf O Hf Hf Hf O Hf O Hf O O O Hf O O O O O O O O O Hf O O Hf O O Rb Rb O O Ti Rb Ti O Rb Rb Rb O O", "tags": "111000111001100110111010000111100000001000100111101011110011111010111000221111211121221112211211222122211221112111112111122122111212121122111112111111111111111", "positions_angstrom": [[4.007, 9.168, 10.606], [9.652, 0.821, 10.818], [0.979, 6.469, 11.172], [5.177, 0.056, 7.155], [10.236, 8.836, 7.541], [8.065, 0.122, 8.854], [3.392, 3.586, 12.629], [1.754, 10.341, 10.697], [6.658, 5.396, 16.019], [1.141, 4.42, 7.935], [4.697, 5.555, 5.975], [1.835, 3.498, 12.091], [-0.041, 4.42, 15.203], [2.021, 5.082, 5.57], [1.091, 3.98, 6.368], [2.031, 7.636, 11.448], [6.232, 9.984, 12.791], [6.965, 6.523, 7.118], [9.13, 10.12, 9.989], [4.876, 5.07, 9.771], [0.959, 6.258, 9.58], [5.476, 10.496, 8.718], [8.197, 6.726, 9.528], [4.266, 1.364, 6.756], [8.49, 2.088, 7.126], [3.159, 6.142, 6.1], [2.283, 10.496, 5.785], [4.894, 10.48, 10.217], [1.346, 5.049, 11.877], [1.731, 2.562, 10.737], [5.284, 6.53, 10.423], [9.384, 10.019, 6.745], [2.674, 8.983, 6.298], [4.204, 9.258, 6.876], [2.622, 1.268, 6.768], [8.585, 3.684, 6.782], [8.774, 4.814, 7.962], [2.877, 6.382, 7.688], [2.304, 1.198, 9.988], [6.706, 0.15, 6.549], [2.934, 7.616, 5.417], [1.292, 8.655, 7.13], [8.851, 2.428, 14.251], [8.154, 0.487, 7.276], [1.854, 2.555, 6.19], [8.443, 8.924, 10.964], [3.253, 4.891, 9.692], [6.182, 3.989, 15.43], [5.376, 3.957, 10.831], [9.471, 7.399, 7.348], [4.988, 3.966, 12.43], [7.084, 4.106, 6.191], [7.476, 6.585, 11.932], [-0.152, 2.929, 14.611], [6.118, 10.568, 11.258], [5.79, 8.321, 12.635], [10.009, 3.853, 5.936], [5.543, 4.683, 8.338], [2.654, 9.502, 13.044], [9.976, 6.878, 11.614], [8.56, 7.324, 10.96], [6.001, 2.94, 13.099], [2.628, 9.186, 11.517], [2.164, 1.002, 8.328], [5.853, 6.823, 11.952], [2.068, 5.464, 8.751], [0.852, 2.864, 13.236], [3.903, 1.272, 10.315], [5.176, 5.6, 12.834], [8.352, 6.4, 7.981], [6.032, 5.204, 6.865], [10.206, 9.215, 9.122], [8.743, 3.957, 22.309], [1.237, 10.817, 21.69], [3.201, 2.234, 17.322], [6.26, 5.16, 17.59], [4.04, 2.204, 20.463], [6.67, 7.606, 18.588], [2.68, 9.218, 22.138], [1.619, 7.538, 18.044], [6.883, 5.157, 20.321], [7.988, 2.14, 18.485], [9.322, 9.301, 23.953], [5.058, 4.146, 20.771], [1.268, 2.222, 23.615], [2.449, 2.181, 21.952], [6.801, 1.71, 14.563], [4.346, 6.328, 21.047], [7.854, 5.82, 18.722], [3.497, 3.999, 22.104], [8.054, 2.038, 22.104], [-0.042, 0.605, 20.013], [7.032, 0.536, 19.449], [6.178, 5.373, 22.849], [5.311, 0.766, 20.929], [9.662, 6.695, 18.112], [9.134, 7.651, 22.067], [6.58, 8.364, 23.88], [5.305, 7.237, 22.928], [-0.39, 9.18, 19.674], [9.248, 10.792, 21.813], [0.872, 4.173, 21.815], [1.349, 9.269, 23.768], [6.318, 2.642, 21.321], [4.162, 7.322, 18.288], [-0.006, 7.544, 23.528], [1.091, 7.433, 21.83], [2.567, 8.664, 20.223], [5.181, 7.89, 19.999], [1.658, 5.671, 20.033], [1.26, 5.648, 23.838], [4.748, 3.501, 17.049], [1.597, 10.703, 18.362], [7.58, 1.311, 16.653], [1.306, 2.155, 17.584], [5.95, 2.506, 18.332], [8.087, 5.861, 22.069], [3.414, 5.008, 16.496], [0.04, 4.06, 19.844], [1.253, 2.352, 19.978], [0.347, 7.374, 19.732], [2.391, 5.794, 22.129], [-0.12, 4.006, 23.509], [5.887, 6.799, 15.576], [7.75, 9.16, 22.475], [9.264, 2.041, 23.796], [2.838, 9.182, 18.298], [9.441, 5.807, 20.382], [-0.618, 1.366, 18.2], [6.747, 10.954, 22.472], [2.779, 5.678, 18.202], [9.284, 5.831, 23.85], [8.821, 4.025, 18.45], [4.764, 9.009, 21.691], [6.788, 7.646, 21.357], [4.722, 9.94, 19.219], [3.31, 7.384, 23.19], [3.675, 0.642, 22.376], [8.23, 5.788, 16.099], [9.152, 2.326, 20.374], [5.757, 10.977, 17.478], [5.233, 1.682, 15.948], [4.13, 4.461, 18.994], [0.056, 10.89, 23.402], [4.214, 9.393, 16.765], [0.6, 1.946, 15.698], [8.252, 3.001, 11.125], [3.015, 1.105, 14.558], [1.014, 4.231, 17.993], [6.721, 9.343, 16.694], [5.592, 8.002, 16.972], [8.269, 7.856, 14.267], [10.119, 5.824, 16.365], [0.14, 7.147, 15.474], [2.937, 7.018, 14.385], [9.513, 9.481, 16.898], [10.424, 10.482, 13.132], [5.34, 0.333, 13.804], [7.66, 10.412, 13.474]]}, "run_times": ["melt and quench of 2 cells with the learned potential PET-MAD, 64 runs (159 atoms): 2,963 to 5,869 s each on 4 vCPUs (AMD EPYC, Intel Xeon).", "r²SCAN relaxation, 126 runs (159 atoms): 98 to 1,283 s each on 16 vCPUs (AMD EPYC, Intel Xeon).", "HSE06 single point, 4 runs (159 atoms): 597 to 708 s each on 16 vCPUs (AMD EPYC)."]}